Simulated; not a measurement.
{"formula": "Al4Sb3As", "space_group": "P-43m", "property": "surface energy and band edges", "of": {"face": "(1 1 1)", "terminations": ["3 Al, with Sb3As at 0.84 Å beneath it as cut", "Al, with Sb3As at 2.51 Å beneath it as cut"]}, "method": {"name": "r²SCAN+rVV10 on a slab", "program": "dft"}, "notes": ["The cut parts a slightly buckled plane of atoms, and a face that ends in the whole plane can have very different values.", "The cut breaks 9.5 Al–Sb (2.65 Å) bonds per nm², for the two new faces together.", "The slab's two sides differ, so its energy and stress are their means, and any pair of numbers is in the order of the terminations.", "The slab is bare and stoichiometric. A learned potential (PET-OMat) chose its cut.", "The values leave out spin–orbit coupling.", "The remaining notes are on the crystal's structure and ground state.", "Without spin–orbit coupling, a narrow gap in r²SCAN+rVV10 of a compound of Sb, Te, Hg or Tl can be too wide as well as too narrow.", "With spin–orbit coupling a gap in r²SCAN+rVV10 is usually too narrow, so it needn't be nearer the real one than the gap without."], "caution": "Some of these results are doubtful; see the notes after them.", "structure": {"cell": {"a": 6.035}, "sites": [["Al", "4e", 0.2402, 0.2402, 0.2402], ["Sb", "3c", 0, 0.5, 0.5], ["As", "1a", 0, 0, 0]], "relaxed_in": "r²SCAN+rVV10", "starting_structure": "an ordered model of a disordered alloy, made by putting other elements into a structure from the Materials Project or the Crystallography Open Database and relaxing it with the learned potential PET-OMat", "slab": {"atoms": 80, "thickness_A": 17.4, "surface_cell": {"a": 8.54, "b": 14.78, "gamma": 90.0}}}, "values": {"mean_surface_energy_J_per_m2": null, "ionisation_energy_eV": null, "electron_affinity_eV": null}, "ground_state": {"method": "r²SCAN+rVV10", "program": "dft", "energy_above_hull_meV_per_atom": 25, "magnetic_order": "none"}, "notes_on_the_results": {"notes": ["As cut, the slab has an electric field inside, from a polar cut or from charge that passes between its sides, and it wasn't relaxed. Another termination of this face needn't have one. Such a field tilts a slab's levels, and makes its energy depend on its thickness. So its figures are unreliable, and none is given as a value."], "on_the_method": {"known_error": "None applies, since it gives no value."}}, "run_times": {"this_property": ["The learned potential PET-OMat, first guess at the structure, which DFT may not use (8 atoms): 7 s on 4 vCPUs (Intel Xeon).", "The learned potential PET-OMat, screening and relaxations of candidate slabs, 4 runs (at most 128 atoms): from 58 s (1 face) to 4.9 min (9 faces) on 16 vCPUs (AMD EPYC), summing to 9.0 min.", "r²SCAN+rVV10 single point, 27 runs: from 18 s (32 atoms, 6 k-points, cell with vacuum) to 5.1 min (96 atoms, 27 k-points, cell with vacuum) on 16 vCPUs (AMD EPYC), summing to 37 min.", "r²SCAN+rVV10 single point, 10 runs: from 9 s (8 atoms, 72 k-points) to 39 s (8 atoms, 1,125 k-points) on 4 vCPUs (AMD EPYC), summing to 3.4 min.", "r²SCAN+rVV10 relaxation in a fixed cell, 11 runs (cell with vacuum): from 16 s (24 atoms, 6 k-points, 4 steps) to 4.3 min (96 atoms, 12 k-points, 7 steps) on 16 vCPUs (AMD EPYC), summing to 17 min.", "r²SCAN+rVV10 single point with band energies, 4 runs (cell with vacuum): from 51 s (40 atoms, 20 k-points, bands at 16 k-points) to 3.9 min (96 atoms, 9 k-points, bands at 12 k-points) on 16 vCPUs (AMD EPYC), summing to 7.8 min.", "r²SCAN+rVV10 single point with band energies, 2 runs (8 atoms, bands at 1 k-point): 7 s (5×5×5 k-mesh) and 7 s (32 k-points) on 4 vCPUs (AMD EPYC).", "HSE06 single point with band energies (8 atoms, 5×5×5 k-mesh, bands at 1 k-point): 19 s on 16 vCPUs (AMD EPYC).", "HSE06 single point, 3 runs (6 k-points, cell with vacuum): from 4.0 min (24 atoms) to 30 min (48 atoms) on 16 vCPUs (AMD EPYC), summing to 40 min.", "HSE06 single point, 2 runs (64 atoms, 4 k-points, cell with vacuum): 29 min to 3.1 h each on 32 vCPUs (AMD EPYC).", "Together these used 145 vCPU-hours.", "These runs were for 7 cuts of its faces together."]}}